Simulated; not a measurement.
{"formula": "LiSr3RuO6", "space_group": "R-3c", "property": "surface energy and band edges", "of": {"face": "(1 0 -1 1)", "terminations": ["Sr, with O at 0.17 Å beneath it as cut", "O, with LiSr at 0.19 Å beneath it as cut"]}, "method": {"name": "r²SCAN on a slab", "program": "dft"}, "notes": ["The cut breaks 22.4 Sr–O (2.49 to 2.77 Å), 4.5 Li–O (2.26 Å) and 2.2 Ru–O (1.96 Å) bonds per nm², for the two new faces together.", "The slab's two sides differ, so its energy and stress are their means, and any pair of numbers is in the order of the terminations.", "The slab is bare and stoichiometric. A learned potential (PET-OMat) chose its cut.", "The remaining notes are on the crystal's structure and ground state.", "r²SCAN can choose the wrong magnetic order, or give one to a crystal that really has none."], "caution": "Some of these results are doubtful; see the notes after them.", "values": {"mean_surface_energy_J_per_m2": null, "ionisation_energy_eV": null, "electron_affinity_eV": null}, "structure": {"cell": {"a": 9.643, "c": 11.088}, "sites": [["Li", "6a", 0, 0, 0.25], ["Sr", "18e", 0.3587, 0, 0.25], ["Ru", "6b", 0, 0, 0], ["O", "36f", 0.0216, 0.1739, 0.395]], "relaxed_in": "r²SCAN", "starting_structure": "a calculated one from the Materials Project", "slab": {"atoms": 66, "thickness_A": 20.0, "surface_cell": {"a": 6.68, "b": 6.68, "gamma": 92.4}}}, "ground_state": {"method": "r²SCAN", "program": "dft", "energy_above_hull_meV_per_atom": 0, "magnetic_order": "antiferromagnetic"}, "notes_on_the_results": {"notes": ["As cut, the slab has an electric field inside, from a polar cut or from charge that passes between its sides, and it wasn't relaxed. Another termination of this face needn't have one. Such a field tilts a slab's levels, and makes its energy depend on its thickness. So its figures are unreliable, and none is given as a value.", "The remaining notes are on the crystal's structure and ground state.", "Without a U, the gap in r²SCAN of a compound with moments on an open d shell can be several times too narrow.", "The ground state leaves out spin–orbit coupling, which is strong on Ru, and can change or remove the moments, and with them the order and any gap."], "on_the_method": {"known_error": "None applies, since it gives no value."}}, "run_times": {"this_property": ["The learned potential PET-OMat, first guess at the structure, which DFT may not use (22 atoms): 14 s on 4 vCPUs (AMD EPYC).", "The learned potential PET-OMat, screening and relaxations of candidate slabs, 4 runs: from 1.8 min (at most 200 atoms, 2 faces) to 6.1 min (at most 96 atoms, 10 faces) on 16 vCPUs, summing to 12 min.", "r²SCAN relaxation in a fixed cell (66 atoms, 6 k-points, spin-polarised, cell with vacuum, 6 steps): 6 s on one H100 GPU.", "r²SCAN relaxation in a fixed cell, 5 runs (spin-polarised, cell with vacuum): from 45 s (66 atoms, 6 k-points, 6 steps) to 3.3 min (132 atoms, 4 k-points, 8 steps) on 16 vCPUs, summing to 12 min.", "r²SCAN single point, 4 runs (spin-polarised): from 29 s (22 atoms, 54 k-points) to 3.1 min (66 atoms, 9 k-points, cell with vacuum) on 4 vCPUs, summing to 5.0 min.", "r²SCAN single point, 12 runs (spin-polarised): from 21 s (44 atoms, 36 k-points) to 9.7 min (66 atoms, 81 k-points, cell with vacuum) on 16 vCPUs, summing to 27 min.", "r²SCAN single point with band energies, 3 runs (9 k-points, spin-polarised, cell with vacuum): from 2.3 min (110 atoms, bands at 17 k-points) to 12 min (132 atoms, bands at 14 k-points) on 16 vCPUs, summing to 17 min.", "r²SCAN single point with band energies (22 atoms, 3×3×3 k-mesh, bands at 1 k-point, spin-polarised): 24 s on 4 vCPUs (Intel Xeon).", "HSE06 single point with band energies (22 atoms, 3×3×3 k-mesh, bands at 2 k-points, spin-polarised): 44 s on 16 vCPUs (AMD EPYC).", "HSE06 single point, 3 runs (4 k-points, spin-polarised, cell with vacuum): from 2.2 min (66 atoms) to 4.1 min (88 atoms) on 16 vCPUs, summing to 9.1 min.", "Together these used 21 vCPU-hours and 6 s of an H100.", "These runs were for 4 cuts of its faces together."]}}